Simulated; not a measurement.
{"formula": "KMgAlCl6", "space_group": "P-31c", "property": "refractive index and optical absorption", "method": {"name": "r²SCAN+rVV10 by independent particles, moved to HSE06's gap, without excitons, local fields, phonons or spin–orbit coupling", "program": "dft", "known_error": "In our tests on 54 crystals with direct gaps over 1.2 eV, it missed the refractive index measured below the gap by 3% on average, while Abbe numbers were about a quarter too high, and absorption near the edge was often only half the measured."}, "notes": ["The onsets rest on HSE06's gap, which is too narrow in such halides, and leave out excitons, which lower a real edge and so take back part of that error. In our tests on five, that gap lay from 1.5 eV under the measured edge of absorption to 0.3 above it.", "The remaining notes are on the crystal's structure and ground state.", "The gap of a halide in r²SCAN+rVV10 is typically 25 to 35% too narrow, by our tests."], "structure": {"cell": {"a": 6.268, "c": 13.57}, "sites": [["K", "2b", 0, 0, 0], ["Mg", "2c", "1/3", "2/3", 0.25], ["Al", "2d", "2/3", "1/3", 0.25], ["Cl", "12i", 0.0187, 0.3765, 0.6501]], "relaxed_in": "r²SCAN+rVV10", "starting_structure": "a calculated one from the Alexandria database"}, "values": {"refractive_index_at_long_wavelengths": 1.65, "electronic_permittivity": 2.73, "refractive_index_at_589_nm": 1.67, "refractive_index_at_589_nm_by_polarisation": {"across c": 1.67, "along c": 1.66}, "birefringence_at_long_wavelengths": 0.009, "birefringence_at_589_nm": 0.01, "abbe_number": 52, "onset_of_direct_absorption_at_1_per_μm_eV": 6.76, "onset_above_band_gap_eV": 0.11, "onset_of_direct_absorption_at_10_per_μm_eV": 7.16, "direct_absorption_at_589_nm_per_μm": 0, "efficiency_of_an_ideal_solar_cell_0.5_μm_thick_by_direct_absorption_percent": 0.0}, "ground_state": {"method": "r²SCAN+rVV10", "program": "dft", "energy_above_hull_meV_per_atom": 43, "magnetic_order": "none"}, "notes_on_the_results": {"notes": ["Every transition is moved up by 0.72 eV, which makes the least direct gap 6.73 eV, as in HSE06. The band gap in HSE06 is 6.65 eV, and without phonons nothing is absorbed between the two.", "The transition across r²SCAN+rVV10's least direct gap, at Γ, is allowed: its Kane energy 2|p|²/m is 4.57 eV, as a mean over polarisations (6.9 across c and 0.00 along c). That is summed over the 4 transitions within about 0.03 eV of the lowest.", "Some polarisation reaches 1 per μm at 6.75 eV, and at 6.89 eV all of them do, a spread of 0.14 eV. By axis, it is first reached at 6.75 eV across c and 6.89 eV along c.", "Up to 14 eV, the mean ε₂, smoothed by 0.1 eV, has peaks of 0.74 at 7.3 eV, 0.75 at 7.7 eV, 6.8 at 10.1 eV and 5.6 at 11.1 eV."]}, "run_times": {"this_property": ["HSE06 single point with band energies (18 atoms, 12 k-points, bands at 3 k-points): 42 s on 16 vCPUs (Intel Xeon).", "r²SCAN+rVV10 single point with independent-particle optics (18 atoms, 48 k-points, 155 bands, k·p interpolation between the k-points): 1.9 min on 4 vCPUs (Intel Xeon).", "r²SCAN+rVV10 single point with independent-particle optics (18 atoms, 48 k-points, 1 k-point for the optics, 53 empty bands): 48 s on 4 vCPUs (Intel Xeon).", "Together these used 22 vCPU-minutes."]}}